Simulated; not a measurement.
{"material": "amorphous SiO₂/largely crystalline HfO₂ with an oxide layer of 75% Ba and 25% B", "family": "dipole layers between amorphous silica and largely crystalline hafnia", "design": {"dopant": "B", "codopant": "Ba", "share": 75}, "added_cations_1e14_per_cm2": {"B": 1.81, "Ba": 5.44}, "method": "Learned potentials made this structure. NEP89 quenched the two films, and PET-MAD relaxed them, and then, with every mass set to 25 u, melted the middle of the stack at 5000 K, held it at 3200 K for 4.5 ps, cooled it to 1400 K in 9 ps and then to 100 K, and relaxed it. r²SCAN at 500 eV (PAW, Γ point, dipole correction) then relaxed it for up to 12 steps, towards 0.12 eV/Å. Atoms tagged 0 stayed where the potentials put them, and those tagged 2 moved as one body. The undoped stacks' and crystalline oxides' values were calculated beforehand in the DFT code, with the same PAW files. A threshold shift is the vacuum step of a blank, which is the same stack with a layer of HfO₂, less this stack's.", "check_against_measurements": "This method missed its check: for six elements, differences between mean shifts were 0.32 V off, where 0.25 was allowed and predicting no change gives 0.44. That supports a large change's direction, and not its size. The other quantities are unchecked. No measured shift was compared for B. No measured shift was compared for Ba.", "limits": "There is no silicon channel, gate metal or fixed charge, and the layer was put at the interface by hand. The potentials have no explicit long-range electrostatics. PET-MAD's energies favour large dipoles more than r²SCAN's do, so it probably exaggerates differences between layers. The slab's free faces can set its gap. The melt's height is fixed by an assumed volume for each oxide, which the added thickness mostly repeats.", "note": "This is one small glass. Its step scatters from glass to glass by 0.6 to 1.2 V, depending on the layer, so only the mean of many is a prediction. A state's shares are as the DFT code divides it among the atoms, and another division would give other shares.", "zero_of_the_shifts": "The blank only adds HfO₂ to HfO₂, which should shift nothing, yet its vacuum step lies 0.26 ± 0.05 V from that of the stack with no layer, for an unknown cause. So the zero of these shifts is unsure by about that much, and those from the blank were mostly more negative than the measured ones.", "threshold_shift_of_all_cells_V": {"mean": -1.201, "standard_error": 0.093, "cells": 127, "mean_from_the_stack_with_no_layer": -0.94}, "r2SCAN": {"vacuum_step_hafnia_less_silica_eV": -0.245, "slab_gap_eV": 4.219, "highest_filled_state_shares": {"O": 0.95, "Si": 0.0, "Hf": 0.05, "B": 0.0, "Ba": 0.0}, "lowest_empty_state_shares": {"O": 0.66, "Si": 0.11, "Hf": 0.05, "B": 0.02, "Ba": 0.16}, "threshold_shift_V": -1.661, "largest_force_left_eV_per_angstrom": 0.1, "dopants": {"B": {"effective_coordination_number": 2.49, "oxygen_bond_angstrom": 1.317, "share_of_its_oxygens_on_Si": 0.2, "share_of_its_oxygens_on_Hf": 0.6}, "Ba": {"effective_coordination_number": 5.75, "oxygen_bond_angstrom": 2.716, "share_of_its_oxygens_on_Si": 0.34, "share_of_its_oxygens_on_Hf": 0.66}}, "Si_O_Si_bridges": 44, "oxygens_on_one_Si": 8, "O_O_bonds": 0}, "structure_from_the_learned_potentials": {"cell_angstrom": [10.5, 10.5, 30.0], "elements": "O O O O O Si O Si O O O O Si O Si O Si O Si O O O O Si O Si Si Si O Si O O O Si O Si Si O Si Si O O Si O O Si O Si O O O O O O O Si Si O O O O Si O O O O O O Si O O Si O Hf O O O O Hf Hf O O Hf O O Hf O O Hf O Hf O O O O O Hf O Hf O O O O O O O Hf O O O Hf Hf Hf O O Hf O Hf Hf O O O Hf Hf Hf O O O O O O Hf Hf Hf O O Hf O O O O O O Hf O B B O Ba O O Ba O O Ba Ba O Ba Ba O O", "tags": "00010111010101100110000000010110111000000010110111001100010111111011110112222121121122112121222212112222122121122112121222111122211211121111121211111111111111111", "positions_angstrom": [[1.98, 3.914, 8.159], [7.871, 2.614, 8.277], [5.545, 5.747, 6.781], [2.442, 7.129, 11.008], [4.013, 0.08, 6.201], [1.865, 1.208, 12.372], [3.475, 4.737, 10.741], [8.777, 5.551, 13.249], [9.98, 6.447, 5.399], [9.971, 4.514, 13.41], [4.756, 4.007, 8.548], [6.054, 0.611, 11.802], [0.583, 4.335, 8.888], [7.103, 9.497, 10.116], [8.704, 7.743, 15.656], [0.914, 9.46, 9.138], [7.845, 2.907, 6.662], [1.208, 2.681, 12.698], [2.069, 10.457, 9.72], [8.814, 4.104, 6.141], [8.344, 1.584, 5.826], [6.611, 7.559, 8.458], [1.002, 4.284, 5.745], [5.262, 9.753, 6.817], [1.362, 9.98, 6.625], [8.335, 0.04, 6.349], [10.143, 5.045, 6.24], [3.626, 8.242, 11.266], [5.351, 8.254, 6.193], [7.474, 4.873, 11.402], [5.044, 7.908, 10.514], [2.798, 0.661, 8.452], [1.295, 0.114, 13.379], [7.535, 0.115, 11.232], [5.415, 3.4, 15.462], [9.176, 7.733, 6.038], [5.084, 4.227, 6.979], [10.095, 8.07, 7.334], [2.203, 3.553, 6.571], [0.196, 9.522, 7.69], [6.27, 3.27, 6.411], [4.989, 9.603, 8.404], [4.976, 1.793, 12.036], [9.394, 0.018, 7.604], [8.462, 1.233, 10.463], [4.815, 4.109, 10.135], [2.123, 1.965, 6.266], [2.165, 5.542, 11.163], [8.246, 9.954, 12.483], [7.371, 4.688, 13.068], [6.756, 10.362, 6.688], [8.835, 9.25, 5.42], [8.868, 6.795, 14.254], [9.939, 8.864, 15.503], [10.26, 2.956, 9.061], [2.582, 0.539, 6.853], [6.294, 7.138, 6.911], [3.12, 9.585, 10.557], [7.734, 7.048, 6.23], [3.886, 8.337, 12.826], [8.31, 3.763, 10.623], [1.046, 4.06, 13.554], [8.506, 6.164, 11.69], [1.817, 5.298, 12.735], [1.481, 1.011, 10.786], [10.331, 5.324, 7.842], [4.955, 2.593, 10.634], [0.897, 5.087, 10.276], [8.76, 2.579, 9.612], [6.042, 5.055, 10.702], [3.7, 4.014, 6.163], [5.924, 8.689, 9.382], [1.719, 2.356, 20.914], [1.781, 7.354, 23.073], [5.278, 0.672, 24.601], [0.03, 0.985, 22.774], [5.277, 3.479, 24.539], [1.26, 4.762, 19.232], [8.782, 2.104, 23.068], [7.003, 2.542, 16.739], [3.409, 5.09, 17.035], [1.778, 0.672, 24.596], [1.927, 1.029, 19.257], [8.505, 1.246, 17.051], [5.282, 8.732, 24.547], [5.282, 7.356, 23.078], [8.91, 4.65, 19.784], [3.402, 7.235, 18.919], [3.532, 10.02, 24.172], [7.078, 2.345, 18.902], [0.032, 10.022, 24.171], [1.731, 0.094, 17.378], [3.53, 0.986, 22.781], [8.781, 5.919, 24.598], [5.276, 5.918, 24.601], [7.035, 8.764, 22.596], [5.208, 1.248, 19.157], [0.03, 6.238, 22.779], [8.688, 0.875, 19.119], [5.251, 7.899, 20.96], [1.779, 5.918, 24.594], [3.53, 6.239, 22.778], [1.777, 3.479, 24.534], [7.03, 6.24, 22.786], [9.004, 6.861, 16.954], [3.524, 3.508, 22.584], [0.028, 4.768, 24.163], [5.426, 2.402, 20.883], [0.03, 8.759, 22.593], [8.825, 2.285, 20.893], [0.085, 3.481, 20.32], [3.526, 4.768, 24.165], [5.279, 2.104, 23.072], [9.796, 9.747, 18.57], [0.058, 1.942, 18.988], [7.032, 10.022, 24.177], [7.247, 2.232, 14.663], [1.779, 2.104, 23.065], [7.155, 8.652, 20.439], [1.784, 8.73, 24.542], [8.779, 3.48, 24.537], [0.025, 3.51, 22.58], [0.546, 9.014, 17.216], [1.893, 6.329, 18.087], [10.398, 8.714, 20.444], [6.705, 10.296, 19.307], [7.028, 3.513, 22.586], [7.031, 0.989, 22.787], [8.782, 8.731, 24.55], [6.303, 5.055, 19.605], [7.0, 7.59, 18.74], [7.029, 4.769, 24.17], [7.178, 3.574, 20.505], [3.343, 8.568, 20.474], [8.792, 7.449, 20.909], [8.785, 0.673, 24.598], [7.901, 5.81, 18.424], [1.584, 9.928, 20.397], [3.906, 10.22, 19.416], [8.794, 10.015, 20.736], [4.794, 6.636, 15.6], [3.539, 8.762, 22.591], [1.758, 7.525, 16.452], [8.782, 7.358, 23.078], [0.537, 7.637, 18.751], [4.153, 5.791, 16.26], [6.056, 2.868, 14.396], [1.722, 7.473, 21.04], [5.387, 8.824, 17.188], [5.453, 1.224, 17.162], [3.439, 2.257, 18.734], [6.442, 8.062, 13.141], [7.5, 4.439, 17.1], [7.312, 8.502, 15.49], [1.562, 7.973, 13.875], [3.741, 4.523, 20.266], [3.507, 1.287, 12.484], [3.137, 2.339, 16.066], [9.347, 0.802, 14.416], [5.438, 2.827, 13.164], [1.48, 3.913, 15.043]]}, "structure_after_r2SCAN": {"cell_angstrom": [10.5, 10.5, 30.0], "elements": "O O O O O Si O Si O O O O Si O Si O Si O Si O O O O Si O Si Si Si O Si O O O Si O Si Si O Si Si O O Si O O Si O Si O O O O O O O Si Si O O O O Si O O O O O O Si O O Si O Hf O O O O Hf Hf O O Hf O O Hf O O Hf O Hf O O O O O Hf O Hf O O O O O O O Hf O O O Hf Hf Hf O O Hf O Hf Hf O O O Hf Hf Hf O O O O O O Hf Hf Hf O O Hf O O O O O O Hf O B B O Ba O O Ba O O Ba Ba O Ba Ba O O", "tags": "00010111010101100110000000010110111000000010110111001100010111111011110112222121121122112121222212112222122121122112121222111122211211121111121211111111111111111", "positions_angstrom": [[1.98, 3.914, 8.159], [7.871, 2.614, 8.277], [5.545, 5.747, 6.781], [2.526, 7.133, 10.898], [4.013, 0.08, 6.201], [1.929, 1.254, 12.369], [3.513, 4.713, 10.746], [8.862, 5.605, 13.232], [9.98, 6.447, 5.399], [10.044, 4.551, 13.385], [4.756, 4.007, 8.548], [6.086, 0.582, 11.777], [0.583, 4.335, 8.888], [7.164, 9.531, 10.042], [8.875, 7.825, 15.637], [0.914, 9.46, 9.138], [7.845, 2.907, 6.662], [1.319, 2.746, 12.711], [2.071, 10.465, 9.729], [8.814, 4.104, 6.141], [8.344, 1.584, 5.826], [6.611, 7.559, 8.458], [1.002, 4.284, 5.745], [5.262, 9.753, 6.817], [1.362, 9.98, 6.625], [8.335, 0.04, 6.349], [10.143, 5.045, 6.24], [3.666, 8.262, 11.243], [5.351, 8.254, 6.193], [7.519, 4.904, 11.413], [5.102, 7.956, 10.525], [2.798, 0.661, 8.452], [1.354, 0.156, 13.364], [7.572, 0.096, 11.215], [5.608, 3.549, 15.422], [9.176, 7.733, 6.038], [5.084, 4.227, 6.979], [10.095, 8.07, 7.334], [2.203, 3.553, 6.571], [0.196, 9.522, 7.69], [6.27, 3.27, 6.411], [4.989, 9.603, 8.404], [5.05, 1.796, 12.03], [9.394, 0.018, 7.604], [8.49, 1.242, 10.468], [4.867, 4.118, 10.138], [2.123, 1.965, 6.266], [2.215, 5.564, 11.115], [8.272, 9.919, 12.459], [7.437, 4.751, 13.084], [6.756, 10.362, 6.688], [8.835, 9.25, 5.42], [8.998, 6.855, 14.232], [10.114, 8.933, 15.493], [10.26, 2.956, 9.061], [2.582, 0.539, 6.853], [6.294, 7.138, 6.911], [3.133, 9.603, 10.555], [7.734, 7.048, 6.23], [3.914, 8.329, 12.804], [8.328, 3.777, 10.626], [1.134, 4.142, 13.539], [8.564, 6.187, 11.664], [1.866, 5.378, 12.689], [1.51, 1.045, 10.786], [10.331, 5.324, 7.842], [5.057, 2.61, 10.634], [0.927, 5.102, 10.258], [8.762, 2.586, 9.619], [6.086, 5.08, 10.7], [3.7, 4.014, 6.163], [5.96, 8.716, 9.374], [1.934, 2.536, 20.907], [2.002, 7.542, 23.08], [5.499, 0.859, 24.608], [0.251, 1.172, 22.782], [5.498, 3.666, 24.546], [1.487, 4.936, 19.216], [9.002, 2.292, 23.075], [7.195, 2.692, 16.725], [3.638, 5.3, 16.974], [1.999, 0.859, 24.603], [2.144, 1.194, 19.276], [8.684, 1.374, 17.022], [5.503, 8.919, 24.554], [5.502, 7.543, 23.085], [9.129, 4.801, 19.751], [3.639, 7.424, 18.911], [3.752, 10.208, 24.18], [7.286, 2.513, 18.884], [0.253, 10.21, 24.178], [1.93, 0.259, 17.387], [3.751, 1.173, 22.788], [9.002, 6.107, 24.605], [5.496, 6.105, 24.608], [7.255, 8.951, 22.603], [5.416, 1.43, 19.162], [0.251, 6.425, 22.786], [8.896, 1.034, 19.108], [5.472, 8.089, 20.961], [2.0, 6.106, 24.601], [3.751, 6.426, 22.785], [1.998, 3.666, 24.541], [7.25, 6.427, 22.793], [9.188, 6.96, 16.937], [3.744, 3.696, 22.591], [0.248, 4.955, 24.17], [5.651, 2.576, 20.883], [0.251, 8.946, 22.6], [9.044, 2.461, 20.89], [0.303, 3.647, 20.306], [3.747, 4.956, 24.172], [5.5, 2.292, 23.079], [9.98, 9.891, 18.546], [0.273, 2.106, 18.98], [7.252, 10.209, 24.184], [7.399, 2.309, 14.634], [2.0, 2.291, 23.072], [7.377, 8.824, 20.446], [2.004, 8.917, 24.549], [9.0, 3.668, 24.544], [0.246, 3.697, 22.587], [0.75, 9.185, 17.202], [2.123, 6.515, 18.092], [10.621, 8.885, 20.447], [6.907, 10.46, 19.311], [7.249, 3.7, 22.593], [7.251, 1.177, 22.794], [9.003, 8.918, 24.557], [6.511, 5.209, 19.62], [7.226, 7.76, 18.747], [7.249, 4.957, 24.177], [7.401, 3.726, 20.51], [3.56, 8.745, 20.486], [9.02, 7.628, 20.907], [9.006, 0.86, 24.605], [8.078, 5.951, 18.435], [1.803, 10.108, 20.424], [4.113, 10.404, 19.428], [9.023, 10.202, 20.728], [4.988, 6.819, 15.482], [3.76, 8.95, 22.598], [1.973, 7.696, 16.442], [9.002, 7.545, 23.086], [0.787, 7.833, 18.741], [4.363, 5.984, 16.171], [6.206, 2.941, 14.372], [1.947, 7.642, 21.036], [5.618, 8.992, 17.243], [5.635, 1.399, 17.16], [3.652, 2.439, 18.748], [6.452, 8.021, 13.216], [7.652, 4.6, 17.099], [7.489, 8.595, 15.471], [1.636, 7.996, 13.892], [3.958, 4.706, 20.292], [3.571, 1.307, 12.449], [3.321, 2.57, 16.122], [9.407, 0.782, 14.396], [5.535, 2.807, 13.168], [1.63, 4.081, 15.013]]}, "run_times": ["melt and quench of 2 cells with the learned potential PET-MAD, 64 runs (161 atoms): 2,412 to 5,776 s each on 4 vCPUs (AMD EPYC, Intel Xeon).", "r²SCAN relaxation, 127 runs (161 atoms): 145 to 1,361 s each on 16 vCPUs (AMD EPYC, Intel Xeon).", "HSE06 single point, 4 runs (161 atoms): 415 to 1,049 s each on 16 vCPUs (AMD EPYC, Intel Xeon)."]}